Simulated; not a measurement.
{"formula": "Cu2Cr2O7", "space_group": "C2/c", "property": "lattice thermal conductivity", "of": {"temperature_K": 300}, "method": {"name": "harmonic phonons by finite displacements in r²SCAN+U", "program": "Our DFT code for the forces and phonopy 4.13 for the interpolation, with our own scripts for the force constants and sums", "known_error": "In our tests of r²SCAN, 11 of 136 crystals with a measured structure had an imaginary mode, and in 7 crystals whose lowest mode was at 20i to 73i cm⁻¹, VASP's lay within 9 cm⁻¹ of it."}, "notes": ["The electrons are smeared by 0.15 eV, which weakens any anomaly that comes from the Fermi surface.", "r²SCAN can invent an imaginary mode in a magnetic metal: in our test it gave a stable ferromagnet (hcp Co) a large one, in two programs.", "The k-points can move a metal's low modes far: in our tests a denser mesh raised one by half in one metal, and made a large imaginary one real in another.", "The spectrum is that of this magnetic state, and weak moments that the real metal lacks could hide an instability.", "Wavevectors q are in the reciprocal axes of the conventional cell.", "The remaining notes are on the crystal's structure and ground state.", "r²SCAN binds monovalent Cu in oxides too weakly against divalent Cu and the metal, by about 0.1 eV for each Cu atom in our test against measurement. So it makes Cu₂O unstable against CuO and Cu, though the real one is stable.", "r²SCAN+U can choose the wrong magnetic order, or give one to a crystal that really has none."], "caution": "The crystal's structure or ground state is in some doubt; see the notes after the results.", "structure": {"cell": {"a": 7.367, "b": 8.114, "c": 9.984, "beta": 111.37}, "sites": [["Cu", "8f", 0.1926, 0.0713, 0.4861], ["Cr", "8f", 0.2409, 0.2627, 0.7924], ["O", "4e", 0, 0.6763, 0.25], ["O", "8f", 0.1209, 0.087, 0.1047], ["O", "8f", 0.2196, 0.2558, 0.3638], ["O", "8f", 0.218, 0.4088, 0.1157]], "relaxed_in": "r²SCAN+U (U = 1 eV on Cr)", "starting_structure": "a guess, made by putting other elements into another crystal's structure, and relaxing or resizing it with learned potentials"}, "values": {"conductivity_W_per_m_K": null}, "ground_state": {"method": "r²SCAN+U", "program": "our DFT code", "energy_above_hull_meV_per_atom": 55, "magnetic_order": "ferrimagnetic"}, "notes_on_the_results": {"notes": ["No conductivity was calculated, since the Boltzmann equation needs every phonon to be real.", "There are imaginary modes at 1 of the 6 wavevectors that were calculated. The lowest calculated mode is 46i cm⁻¹ at the zone-boundary point q = (1, 0, 0). It has 59% of its kinetic energy on Cu and 39% on O. O moves furthest. So the crystal, as calculated, would distort at 0 K, unless zero-point motion prevents it. Heat can make such a structure stable, which harmonic phonons can't show.", "The remaining notes are on the crystal's structure and ground state.", "Another structure of this formula, one built by analogy in space group P-1, lies 26 meV per atom below the crystal.", "The crystal comes out as a metal with its U, which suits insulators: a U favours moments, and an order of charges or orbitals that would open a gap can be missed."]}, "run_times": {"this_property": ["Our DFT code, r²SCAN+U single point, 203 runs (spin-polarised): from 56 s (22 atoms, 192 k-points) to 16 min (44 atoms, 192 k-points) on 16 vCPUs, summing to 17 h.", "phonopy, phonon spectrum and thermal properties from given force constants (22 atoms): 3 s on 4 vCPUs (Intel Xeon).", "phonopy, phonon density of states from given force constants (22 atoms): 2 s on 4 vCPUs (Intel Xeon).", "Together these used 278 vCPU-hours."]}}